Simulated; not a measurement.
{"formula": "Li2BeF4", "space_group": "R-3", "property": "band gap under pressure", "method": {"name": "r²SCAN, from cells of slightly less and more volume with the shape and atoms relaxed, at 0 K", "program": "dft", "known_error": "In our tests of r²SCAN on nine mostly stiff crystals without moments, the gap's dE/d ln V was on average 1.0 eV from the measured one and its dE/dP 7 meV per GPa, though a soft crystal's error per GPa can be many times that."}, "notes": ["The remaining notes are on the crystal's structure and ground state.", "The gap of a halide in r²SCAN is typically 25 to 35% too narrow, by our tests."], "structure": {"cell": {"a": 13.257, "c": 8.856}, "sites": [["Li", "18f", 0.0168, 0.2078, 0.0851], ["Li", "18f", 0.0209, 0.2148, 0.4183], ["Be", "18f", 0.0157, 0.2122, 0.7504], ["F", "18f", 0.0057, 0.3237, 0.7512], ["F", "18f", 0.0762, 0.2046, 0.8963], ["F", "18f", 0.0827, 0.21, 0.6067], ["F", "18f", 0.1055, 0.2158, 0.2521]], "relaxed_in": "r²SCAN", "starting_structure": "a measured one from the Crystallography Open Database"}, "values": {"gap_slope_with_pressure_meV_per_GPa": 70.7, "gap_slope_with_log_volume_eV": -3.82, "least_direct_gap_slope_with_log_volume_eV": -3.78, "hydrostatic_bulk_modulus_GPa": 54.0}, "ground_state": {"method": "r²SCAN", "program": "dft", "energy_above_hull_meV_per_atom": 0, "band_gap_eV": 8.6, "magnetic_order": "none"}, "notes_on_the_results": {"notes": ["With 2% less and more volume (steps of 0.02 in ln V), and the shape and atoms relaxed, the pressure changes by +1.13 and −1.03 GPa, which is a bulk modulus of 54.0 GPa. Each 1% of volume changes a by 0.36% and c by 0.28%.", "The r²SCAN gap changes by +76 meV when squeezed and by −77 meV when stretched, so dE/d ln V is −3.82 eV and dE/dP is 70.7 meV per GPa.", "The least direct gap changes by +75 meV when squeezed and by −76 meV when stretched, so its dE/d ln V is −3.78 eV and its dE/dP is 70.0 meV per GPa."]}, "run_times": {"this_property": ["r²SCAN relaxation in a fixed cell, 5 runs (42 atoms, 5×5×5 k-mesh): from 8 s (1 step) to 20 s (3 steps) on 16 vCPUs (AMD EPYC), summing to 79 s.", "r²SCAN single point with band energies, 3 runs (42 atoms, 3×3×3 k-mesh, bands at 30 k-points): 10 to 12 s each on 16 vCPUs (AMD EPYC), summing to 33 s.", "Together these used 30 vCPU-minutes."]}}